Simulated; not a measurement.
{"formula": "Cu3Al", "space_group": "Pm-3m", "property": "vacancy", "of": {"defect": "Al vacancy", "charge": 0}, "method": {"name": "r²SCAN supercell, relaxed in a fixed cell", "program": "dft", "known_error": "In 25 pure metals the vacancy's energy was 0.3 eV from the measured one on average and up to 1.1 eV off; no alloy or metallic compound was checked, and of magnetic compounds only two oxides, whose O vacancies were 0.3 and 0.9 eV too high."}, "notes": ["It is in a supercell of 64 atoms that repeats every 10.3 Å.", "In the compound the chemical potential of Al is at most its element's, and wherever it is lower, the vacancy costs less by as much."], "values": {"formation_energy_with_its_atom_put_in_its_element_eV": 1.78, "the_same_with_no_atom_moved_eV": 1.83, "element_as": "fcc Al (space group Fm-3m)", "change_of_net_moment_muB": 0.0}, "structure": {"cell": {"a": 3.642}, "sites": [["Cu", "3c", 0, 0.5, 0.5], ["Al", "1a", 0, 0, 0]], "relaxed_in": "r²SCAN", "starting_structure": "an ordered model of a disordered alloy, made by putting other elements into a structure from the Materials Project or the Crystallography Open Database and relaxing it with the learned potential PET-OMat"}, "ground_state": {"method": "r²SCAN", "program": "dft", "energy_above_hull_meV_per_atom": 11, "magnetic_order": "none"}, "notes_on_the_results": {"notes": ["Relaxing moves the nearest atoms: 12 Cu by 0.04 Å inwards on average.", "The final run's finer k-points lowered the vacancy's energy by 0.24 eV, which is included. A learned potential (PET-OMat) gave DFT its first guess, and found no other low minimum by pushing the atoms around this vacancy.", "The remaining notes are on the crystal's structure and ground state.", "The crystal lies 11 meV per atom above another structure of this formula, one from the Materials Project in space group Pmmn."]}, "run_times": {"this_property": ["The learned potential PET-OMat, relaxations of a supercell with a vacancy (63 atoms, 1 defect position): 23 s on 16 vCPUs (Intel Xeon).", "r²SCAN relaxation in a fixed cell, 2 runs (3×3×3 k-mesh, 4 steps): 22 s (63 atoms) and 22 s (64 atoms) on 16 vCPUs (AMD EPYC).", "r²SCAN single point, 3 runs (63 atoms): from 27 s (3×3×3 k-mesh, spin-polarised) to 52 s (6×6×6 k-mesh) on 16 vCPUs (AMD EPYC), summing to 1.8 min.", "r²SCAN single point, 3 runs: from 5 s (4 atoms, 432 k-points) to 50 s (63 atoms, 3×3×3 k-mesh) on 4 vCPUs (AMD EPYC), summing to 62 s.", "Together these used 51 vCPU-minutes.", "Its runs, timed or not, include those on the perfect crystal, but not any shared ones behind its element's energy."]}}